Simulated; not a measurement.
{"formula": "Ni12Pt2Si7", "space_group": "P-6", "property": "orbital make-up of the electronic states", "method": {"name": "r²SCAN, with Löwdin's projections of the states", "program": "our DFT code", "known_error": "In our tests on 61 crystals, our DFT code and VASP agreed within 0.05 eV on a centre and 1 point on a share nine times in ten, but another choice of orbitals often changes a share by 10 to 60% of itself, and typically moves a centre by 0.1 eV, or by 0.3 for an early metal's d and 0.7 for a metal's p."}, "notes": ["Our DFT code projects the states on free atoms' orbitals, made orthogonal by Löwdin's method, and our own script averages over energy, so counts and shares are approximate.", "A shell's centre is the mean energy of the middle 80% of its filled states, over all its element's atoms, and its marks are the means around their 10% and 90% points. Its count includes its share of the bonds, so a formally empty shell has one too.", "Energies are from the Fermi level, and states are counted down to −12 eV, or −17 for Si 3p. A shell may have gaps between its marks, so its centre is a mean and needn't be a level. Weight in a distant band can pull a mark far out, and the centre too.", "Densities of states are of both spins, and are converged to about 5%, except beside narrow peaks and in dips. Those at the Fermi level are averaged over about 0.1 eV, so beside a steep edge they take in its tail.", "The rest of the states lies in shells that aren't named, such as most elements' outer s, or in no orbital, as between the atoms. Most metals' empty p shells aren't projected on, so their neighbours' counts and shares take in part of that weight.", "These states are calculated without spin–orbit coupling, which would split Pt 5d."], "structure": {"cell": {"a": 9.887, "c": 2.794}, "sites": [["Ni", "3j", 0.1154, 0.4079, 0], ["Ni", "3j", 0.4085, 0.2422, 0], ["Ni", "3k", 0.0495, 0.7884, 0.5], ["Ni", "3k", 0.5156, 0.1003, 0.5], ["Pt", "1a", 0, 0, 0], ["Pt", "1d", "1/3", "2/3", 0.5], ["Si", "1e", "2/3", "1/3", 0], ["Si", "3j", 0.0874, 0.6235, 0], ["Si", "3k", 0.2448, 0.043, 0.5]], "relaxed_in": "r²SCAN", "starting_structure": "a calculated one from the Alexandria database"}, "values": {"filled_shells": {"Ni 3d": {"electrons_per_atom": 8.9, "centre_eV": -2.25, "lower_mark_eV": -4.4, "upper_mark_eV": -0.9}, "Pt 5d": {"electrons_per_atom": 9.0, "centre_eV": -4.1, "lower_mark_eV": -6.9, "upper_mark_eV": -1.3}, "Si 3p": {"electrons_per_atom": 3.0, "centre_eV": -5.04, "lower_mark_eV": -8.3, "upper_mark_eV": -1.7}}, "states_at_the_fermi_level_per_eV_per_atom": 0.38, "mean_states_per_eV_per_atom_in_ranges_from_the_fermi_level": {"−1.5 to 0 eV": 1.3, "−0.3 to 0 eV": 0.48, "0 to 0.3 eV": 0.32, "0 to 1.5 eV": 0.27}, "shares_at_the_fermi_level_percent": {"Ni 3d": 57, "Si 3p": 20, "Pt 5d": 10, "the rest": 13}, "states_at_the_fermi_level_per_eV_per_atom_of_its_element": {"Ni 3d": 0.38, "Pt 5d": 0.4, "Si 3p": 0.23}}, "ground_state": {"method": "r²SCAN", "program": "our DFT code", "energy_above_hull_meV_per_atom": 57, "magnetic_order": "none"}, "notes_on_the_results": {"notes": ["Within 1.5 eV of the Fermi level the density of states, per eV and atom and averaged over about 0.1 eV, is highest (2.50) at −1.35 eV. It stays above half of that from −1.68 to −0.83 eV, which reaches beyond those 1.5 eV. Within 1.5 eV of the Fermi level it is lowest (0.22) at +0.80 eV."]}, "run_times": {"this_property": ["Our DFT code, r²SCAN single point with density of states (21 atoms, 208 k-points, 1,472-point k-mesh for the density of states): 2.3 min on 16 vCPUs (Intel Xeon)."]}}